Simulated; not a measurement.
{"formula": "Ga3AlAs4", "space_group": "P-43m", "property": "a dopant's or impurity's charge states, levels and formation energy", "of": {"defect": "Cu on Ga's site"}, "series": ["Guests on Ga's site in Ga3AlAs4 (P-43m)", "Cu on Ga's site in different crystals"], "results": {"r²SCAN": {"method": {"name": "r²SCAN supercell at one k-point, searched from several starting structures in PBEsol, corrected for its size, and set against HSE06's band edges, with the energies of the states that are stable or nearly so from a larger supercell of 96 atoms at four k-points", "program": "VASP 6.6.1 for the supercells and the alignment of the band edges, and our DFT code for the host's permittivities, gap in HSE06 and competing phases, with our own scripts for the search, the relaxations and the size correction", "known_error": "As it's run here, against 45 measured levels of 3d metals on a site (19 in Si or Ge), this method was 0.21 eV off on average, or 17% of the gap (101% at worst), and mostly too high, where guessing mid-gap is 24% off. Any that it didn't find in the gap (8) count as at its edge. That missed our pass mark, since it often mistook the change from one guest to another. As it's run here, 30 levels of 3d metals were 0.19 eV from measured ones on average, or 22% of their mean depth, and mostly too high. Any that it didn't find in the gap (1) count as at its edge. The tests of the method as it's run here weren't blind: the calculation, and our rules for which values count, were refined after results on those cases had been seen, though nothing was fitted to them. With earlier builds and no larger supercell, a blind test passed our mark on 28 levels of Ti to Cu, nearly all in tetrahedral semiconductors, whose depths were 0.18 eV from measured ones on average (21% of the mean depth), though both in gaps of over 3.5 eV were 0.8 eV too high. Localised holes have come out as much as 0.8 eV too deep, which for Zn in Ga₂O₃ was 108% of the measured depth. Formation energies were checked only for 8 interstitial 3d metals in Si, and were 0.43 eV (16%) from measured ones on average, and mostly too low.", "formation_energies": "They are VASP's, all raised by 0.01 eV, which is our DFT code's difference from it on single points at a charge of −2, each with its own elements. That is because VASP's PAW files here are lighter."}, "values": {"host_band_gap_in_HSE06_eV": 1.67, "stable_charges": [0, -1, -2], "transition_levels": [{"charges": "0/-1", "above_valence_band_eV": null, "below_conduction_band_eV": null}, {"charges": "-1/-2", "rests_on": "the carrier's orbital in the distorted cell without it, which avoids self-interaction", "above_valence_band_eV": 0.88, "below_conduction_band_eV": 0.79, "kind": "hole localised at the defect"}], "formation_energy_with_fermi_level_at_valence_band_top_eV": {"0": 1.5, "-1": 1.59, "-2": 2.47}, "formation_energy_with_fermi_level_in_mid_gap_eV": 0.76, "growth_for_these_energies": {"favours_the_defect": "most", "chemical_potentials_from_elements_at_0_K_eV": {"Cu": 0.0, "Ga": -0.9}, "in_equilibrium_with": ["elemental Cu", "solid CuAs₁₀ (structure by analogy)", "solid GaAs from the Materials Project"]}, "unpaired_electrons": {"0": null, "-1": 1, "-2": 0}}, "bader_charges": {"method": "Bader's partition of r²SCAN's density in our DFT code, on VASP's structures and spins, in units of e. They are usually much smaller than formal charges.", "by_the_cell's_charge": {"0": {"guest": 0.3, "atom_that_it_replaces": 0.77, "nearest_neighbours": [{"element": "As", "count": 4, "mean_charge": -0.99, "in_the_perfect_crystal": -1.1}]}, "−2": {"guest": 0.2, "atom_that_it_replaces": 0.77, "nearest_neighbours": [{"element": "As", "count": 4, "mean_charge": -1.1, "in_the_perfect_crystal": -1.1}]}}}, "second_code": {"method": "Our DFT code repeated the stable states in r²SCAN as single points on VASP's structures and spins, with its own PAW files and its own energies of the elements. It then searched each for a lower electronic state, with the spin free and the atoms held. The structures, the band edges, any change in a larger supercell and any hydrogen-like estimate are taken from the first calculation, so those aren't checked. For a localised carrier only the closed shell at its structure was repeated, since its energy is taken from that.", "levels_above_valence_band": {"(−1/−2)": {"VASP_eV": 0.88, "dft_eV": 0.88, "difference_as_percent_of_the_gap": -0.2}}, "formation_energy_from_the_elements_in_mid_gap": {"VASP_eV": 1.64, "dft_eV": 1.65, "difference_as_percent": 0.8}, "search_by_charge": {"0": "It found no state more than 0.05 eV lower.", "−2": "It found no state more than 0.05 eV lower."}}}, "HSE06": {"method": {"name": "HSE06 supercell at one k-point, with the atoms relaxed from where r²SCAN left them after a search in PBEsol, and corrected for its size, with r²SCAN's changes of energy in a larger supercell of 96 atoms at four k-points", "program": "Our DFT code, after the semilocal runs in VASP 6.6.1, with our own scripts for the search, the relaxations and the size correction", "known_error": "As it's run here, against 45 measured levels of 3d metals on a site (19 in Si or Ge), this method was 0.18 eV off on average, or 16% of the gap (101% at worst), where guessing mid-gap is 24% off. Any that it didn't find in the gap (7) count as at its edge. That missed our pass mark, since it often mistook the change from one guest to another. As it's run here, 30 levels of 3d metals were 0.18 eV from measured ones on average, or 21% of their mean depth. Any that it didn't find in the gap (5) count as at its edge. The tests of the method as it's run here weren't blind: the calculation, and our rules for which values count, were refined after results on those cases had been seen, though nothing was fitted to them. It usually binds a localised hole less deeply than the study in r²SCAN does."}, "values": {"host_band_gap_eV": 1.67, "stable_charges": [0, -1, -2], "transition_levels": [{"charges": "0/-1", "above_valence_band_eV": 0.28, "below_conduction_band_eV": 1.39, "doubt": "Its hole may be widely spread, which in so small a cell makes it too deep"}, {"charges": "-1/-2", "below_conduction_band_eV": 0.95}], "capture_of_a_carrier": {"charge_before": -1, "captures": "electron", "zero_phonon_line_eV": 0.95, "relaxation_energy_eV": 0.17, "mean_phonon_energy_meV": 24, "huang_rhys_factor": 6.9, "classical_barrier_to_nonradiative_capture_eV": 0.93, "emission_peak_if_radiative_eV": 0.79, "emission_width_at_300_K_eV": 0.23}}}, "DD-RSH-CAM": {"method": {"name": "DD-RSH-CAM supercell at one k-point, with the atoms relaxed from where r²SCAN left them after a search in PBEsol, and corrected for its size, with r²SCAN's changes of energy in a larger supercell of 96 atoms at four k-points", "program": "Our DFT code, after the semilocal runs in VASP 6.6.1, with our own scripts for the search, the relaxations and the size correction", "known_error": "As it's run here, against 42 measured levels of 3d metals on a site (19 in Si or Ge), this method was 0.23 eV off on average, or 19% of the gap (89% at worst), where guessing mid-gap is 24% off. Any that it didn't find in the gap (7) count as at its edge. That missed our pass mark, since it often mistook the change from one guest to another. It gave no value for 3 more. As it's run here, 27 levels of 3d metals were 0.44 eV from measured ones on average, or 51% of their mean depth. We count that as a miss. Any that it didn't find in the gap (7) count as at its edge. It gave no value for 3 more, which may be the harder ones. The tests of the method as it's run here weren't blind: the calculation, and our rules for which values count, were refined after results on those cases had been seen, though nothing was fitted to them. Localised holes have come out over 1 eV too deep, which for Li in MgO is over 150% of the measured depth."}, "values": {"host_band_gap_eV": 1.89, "stable_charges": [0, -1, -2], "transition_levels": [{"charges": "0/-1", "above_valence_band_eV": 0.04, "below_conduction_band_eV": 1.85, "doubt": "Its hole may be widely spread, which in so small a cell makes it too deep"}, {"charges": "-1/-2", "above_valence_band_eV": 1.13, "below_conduction_band_eV": 0.76}], "capture_of_a_carrier": {"charge_before": -1, "captures": "electron", "zero_phonon_line_eV": 0.76, "relaxation_energy_eV": 0.17, "mean_phonon_energy_meV": 24, "huang_rhys_factor": 7.0, "classical_barrier_to_nonradiative_capture_eV": 0.54, "emission_peak_if_radiative_eV": 0.6, "emission_width_at_300_K_eV": 0.22}}}}, "formation_energy_from_the_elements_in_mid_gap": {"about": "The guest comes from its element at 0 K, and any atom that it replaces returns to its own, so no compound limits their chemical potentials. The Fermi level is in the middle of HSE06's gap, and each method has its own lowest charge there. The elements have r²SCAN's structures and magnetic orders in each method, but for weak moments and moves worth under 0.05 eV, and any change that r²SCAN found in a larger supercell is added in each. Unless it's noted otherwise, the r²SCAN and rev-vdW-DF2 values are VASP's, shifted by our DFT code's difference from it on single points in r²SCAN. The HSE06 value comes from the same code and supercells as its levels, with no dispersion forces. The rev-vdW-DF2 value comes from single points in VASP on r²SCAN's structures and spins, at each charge within 0.5 eV of the lowest in r²SCAN. HSE06's and rev-vdW-DF2's formation energies haven't been checked against measurements. The charge in mid-gap is −1 in r²SCAN, −2 in HSE06.", "r²SCAN": {"program": "VASP, shifted towards our DFT code", "charge": -1, "energy_eV": 1.65}, "HSE06": {"program": "our DFT code", "charge": -2, "energy_eV": 1.69, "by_charge_with_fermi_level_at_valence_band_top_eV": {"0": 2.37, "−1": 2.65, "−2": 3.37}}, "rev-vdW-DF2": {"no_value": "In r²SCAN the state in mid-gap has a localised carrier that this functional isn't expected to hold, so it wasn't run."}, "agreement": {"on_the_sign": "they agree", "spread_eV": 0.04, "spread_as_percent_of_the_mean_size": 2}}, "explaining_quantities": {"about": "These are for the first supercell, and the charges that came out stable, except those whose energy is only an estimate. Each functional relaxes from the last one's structure, and stops once it's predicted to gain under 8 meV more (16 in r²SCAN, after its first step), so distances may be a few hundredths of an Å off its own minimum, or still the last one's. One k-point can split bonds that should be equal, by as much as 6% for a soft centre in a narrow gap, and so a splitting of that size doesn't show a real distortion. A guest's move off its site may be false too. Orbitals are Kohn–Sham ones at the supercell's one k-point, which misses the band edges, and count from that functional's own valence-band top with no correction for the cell's charge, so they aren't transition levels. The nearest atoms needn't all be bonded.", "host_band_edges_on_r²SCAN's_structure_with_the_mean_potentials_aligned": {"r²SCAN": {"valence_band_top_eV": 0.0, "conduction_band_bottom_eV": 1.28}, "HSE06": {"valence_band_top_eV": -0.18, "conduction_band_bottom_eV": 1.49}}, "host_static_permittivity_in_r²SCAN_principal_values": [12.6, 12.6, 12.6], "r²SCAN": {"moments_and_shares": "within VASP's atomic spheres", "nearest_atoms_of_the_replaced_atom_Å": {"As": [2.46, 2.46, 2.46, 2.46]}, "by_charge": {"0": {"is_settled": false, "nearest_atoms_Å": {"As": [2.36, 2.37, 2.42, 2.43]}, "guest_off_its_site_Å": 0.09, "largest_move_of_a_host_atom_Å": 0.09, "the_cell's_moment_μB": 2, "moment_on_the_guest_μB": 0.36, "highest_filled_orbital": {"eV": -0.34, "percent_on_the_guest": 24}, "lowest_empty_orbital": {"eV": -0.05, "percent_on_the_guest": 28}}, "-1": {"nearest_atoms_Å": {"As": [2.39, 2.39, 2.39, 2.4]}, "guest_off_its_site_Å": 0.02, "largest_move_of_a_host_atom_Å": 0.1, "percent_of_the_trapped_carrier_on_the_guest": 48}, "-2": {"nearest_atoms_Å": {"As": [2.36, 2.36, 2.37, 2.37]}, "guest_off_its_site_Å": 0.0, "largest_move_of_a_host_atom_Å": 0.09, "the_cell's_moment_μB": 0, "highest_filled_orbital": {"eV": 0.18, "percent_on_the_guest": 47}, "lowest_empty_orbital": {"eV": 2.03, "percent_on_the_guest": 2}}}}, "HSE06": {"moments_and_shares": "Hirshfeld's and Voronoi's, in our DFT code", "nearest_atoms_of_the_replaced_atom_Å": {"As": [2.46, 2.46, 2.46, 2.46]}, "by_charge": {"0": {"nearest_atoms_Å": {"As": [2.36, 2.38, 2.44, 2.45]}, "guest_off_its_site_Å": 0.08, "largest_move_of_a_host_atom_Å": 0.1, "the_cell's_moment_μB": 2, "moment_on_the_guest_μB": 0.4, "highest_filled_orbital": {"eV": -0.42, "percent_on_the_guest": 12}, "lowest_empty_orbital": {"eV": 0.27, "percent_on_the_guest": 18}}, "-1": {"nearest_atoms_Å": {"As": [2.39, 2.39, 2.4, 2.4]}, "guest_off_its_site_Å": 0.02, "largest_move_of_a_host_atom_Å": 0.11, "the_cell's_moment_μB": 1, "moment_on_the_guest_μB": 0.3, "highest_filled_orbital": {"eV": -0.24, "percent_on_the_guest": 13}, "lowest_empty_orbital": {"eV": 0.55, "percent_on_the_guest": 29}}, "-2": {"nearest_atoms_Å": {"As": [2.38, 2.38, 2.38, 2.38]}, "guest_off_its_site_Å": 0.0, "largest_move_of_a_host_atom_Å": 0.09, "the_cell's_moment_μB": 0, "highest_filled_orbital": {"eV": -0.01, "percent_on_the_guest": 21}, "lowest_empty_orbital": {"eV": 2.37, "percent_on_the_guest": 1}}}}, "DD-RSH-CAM": {"moments_and_shares": "Hirshfeld's and Voronoi's, in our DFT code", "nearest_atoms_of_the_replaced_atom_Å": {"As": [2.46, 2.46, 2.46, 2.46]}, "by_charge": {"0": {"nearest_atoms_Å": {"As": [2.4, 2.4, 2.51, 2.52]}, "guest_off_its_site_Å": 0.1, "largest_move_of_a_host_atom_Å": 0.1, "the_cell's_moment_μB": 2, "moment_on_the_guest_μB": 0.86, "highest_filled_orbital": {"eV": -0.54, "percent_on_the_guest": 4}, "lowest_empty_orbital": {"eV": 0.07, "percent_on_the_guest": 8}}, "-1": {"nearest_atoms_Å": {"As": [2.43, 2.43, 2.44, 2.44]}, "guest_off_its_site_Å": 0.01, "largest_move_of_a_host_atom_Å": 0.06, "the_cell's_moment_μB": 1, "moment_on_the_guest_μB": 0.84, "highest_filled_orbital": {"eV": -0.44, "percent_on_the_guest": 5}, "lowest_empty_orbital": {"eV": 2.2, "percent_on_the_guest": 58}}, "-2": {"nearest_atoms_Å": {"As": [2.39, 2.39, 2.39, 2.39]}, "guest_off_its_site_Å": 0.0, "largest_move_of_a_host_atom_Å": 0.08, "the_cell's_moment_μB": 0, "highest_filled_orbital": {"eV": -0.07, "percent_on_the_guest": 14}, "lowest_empty_orbital": {"eV": 2.41, "percent_on_the_guest": 1}}}}}, "structure": {"host": {"relaxed_in": "r²SCAN", "relaxed_by": "our DFT code", "cell": {"a": 5.671}, "sites": [["Ga", "3c", 0, 0.5, 0.5], ["Al", "1a", 0, 0, 0], ["As", "4e", 0.2498, 0.2498, 0.2498]], "starting_structure": "an ordered model of a disordered alloy, made by putting other elements into a structure from the Materials Project or the Crystallography Open Database and relaxing it with the learned potential PET-OMat"}, "defect_in_r²SCAN": {"supercell_vectors_Å": [[-5.671, -5.671, 5.671], [-5.671, 5.671, 5.671], [-5.671, 0.0, -11.342]], "the_16_nearest_atoms_from_the_guest_by_charge_Å": {"0, not settled": [["As", 1.42, -1.25, -1.4], ["As", -1.43, -1.25, 1.41], ["As", -1.39, 1.45, -1.36], ["As", 1.37, 1.45, 1.38], ["Al", 0.01, -2.71, -2.81], ["Al", -0.02, -2.71, 2.82], ["Ga", 2.82, -2.72, -0.02], ["Ga", -2.82, -2.72, 0.02], ["Ga", -2.83, 0.08, -2.82], ["Ga", 2.82, 0.08, 2.82], ["Al", 0.01, 2.88, -2.8], ["Ga", 2.81, 2.88, 0.0], ["Ga", 2.85, 0.06, -2.85], ["Al", -0.02, 2.89, 2.82], ["Ga", -2.83, 2.89, 0.01], ["Ga", -2.86, 0.06, 2.86]], "-1": [["As", 1.39, 1.33, 1.42], ["As", -1.42, 1.31, -1.4], ["As", 1.39, -1.35, -1.41], ["As", -1.42, -1.33, 1.4], ["Ga", 2.8, 2.77, 0.03], ["Al", -0.04, 2.78, -2.8], ["Ga", -2.82, 2.77, -0.02], ["Ga", 2.8, -2.8, -0.04], ["Al", 0.02, 2.79, 2.82], ["Al", -0.04, -2.8, 2.81], ["Al", 0.02, -2.8, -2.82], ["Ga", -2.82, -2.8, 0.03], ["Ga", 2.84, 0.02, 2.85], ["Ga", 2.84, -0.06, -2.85], ["Ga", -2.87, 0.02, -2.85], ["Ga", -2.87, -0.05, 2.85]], "-2": [["As", 1.35, -1.38, -1.36], ["As", -1.36, 1.37, -1.37], ["As", 1.36, 1.37, 1.38], ["As", -1.35, -1.38, 1.37], ["Ga", 2.79, 2.8, 0.05], ["Ga", -2.8, 2.8, -0.05], ["Ga", 2.8, -0.07, -2.8], ["Ga", -2.8, 0.04, -2.81], ["Ga", 2.79, 0.04, 2.81], ["Ga", -2.8, -0.07, 2.8], ["Al", -0.03, 2.81, -2.8], ["Al", 0.03, 2.81, 2.81], ["Ga", 2.8, -2.82, -0.06], ["Ga", -2.81, -2.82, 0.07], ["Al", 0.05, -2.83, -2.82], ["Al", -0.06, -2.83, 2.82]]}}}, "notes": {"on all the methods": ["Charges from +4 to −4 were calculated, in a supercell of 48 atoms whose images lie 9.8 Å apart. There, at one mean-value k-point, away from Γ, VASP relaxed 54 defect structures with PBEsol, and then, with r²SCAN, the best at each charge that the defect held. A relaxation stops, often at its first step in the second functional, once it is predicted to gain under 4 meV more in the first or 8 meV in the second (16 after its first step), and that gain is counted. One that runs out of steps may have up to 50 meV left. The size correction (after Kumagai and Oba) uses a static permittivity of 12.6. Of the structures in PBEsol, 24 began from random distortions, at charges of +1, 0, −1 and −2. Where PBEsol left other forms near the best there, the lowest few were relaxed in r²SCAN too. That stage found no clearly lower state that is counted.", "Only the nearest neighbours are listed, so longer bonds may be left out.", "Every value leaves out spin–orbit coupling, which in r²SCAN narrows the host's gap by 0.10 eV (8%).", "The host was relaxed with its symmetry kept. On a coarser k-mesh that both codes took, VASP's gap with the supercell's PAW files differs from our DFT code's in HSE06 by −0.017 eV (−1.0%), and in DD-RSH-CAM by −0.084 eV (−4.5%). The conduction-band bottom is set by our DFT code's gap, so depths below it from VASP's cells would change by as much against VASP's own.", "DD-RSH-CAM's share of exact exchange comes from the electronic permittivity in r²SCAN, and wasn't made self-consistent. Fitted to the screening in the random-phase approximation on r²SCAN's bands, its inverse range is 1.20 Å⁻¹.", "The search can still miss a lower structure. In 91 settled defects of a random sample, twelve further random starting structures at each charge that they held lowered the least energy at some Fermi level by over 0.1 eV in 11, in r²SCAN's first supercell. The median of those falls was 0.4 eV (17% of the gap), and the largest 1.9 eV. Counting unstable charges too, 27 of 424 states fell by over 0.1 eV. This record's values include no such further random structures.", "To scale any error here, 0.1 eV is 6% of this crystal's gap in HSE06. The tests and other runs of ours that the methods' notes cite mostly used earlier builds of the programs."], "on r²SCAN": ["Aligned by the mean electrostatic potential, HSE06's valence-band top lies 0.18 eV below r²SCAN's, and its conduction-band bottom 0.21 eV above r²SCAN's, whose gap is 1.28 eV with the supercell's settings. Unless it is said below, a deep level stays put while those edges move, so its depth changes by that edge's shift.", "With r²SCAN, VASP also relaxed the states that are stable or nearly so in a larger supercell, of 96 atoms whose images lie 13.9 Å apart, and corrected them likewise. That changed their energies by −0.46 eV at +1, −0.31 eV at 0, −0.13 eV at −1, −0.14 eV at −1 with the hole trapped and −0.02 eV at −2. In that cell they and the perfect crystal were last relaxed with four k-points in place of one, which by itself changed their energies by up to 0.05 eV, except that a state with a trapped or a widely spread carrier kept one, and takes that change from a state without it. The results include those changes, while the structures and the relaxation that follows a capture are the first cell's. Any other charge takes the change of the nearest one that was repeated without a trapped carrier. Counting from the valence-band top, the first cell alone gave (0/−1) not settled; (−1/−2) at 0.76 eV. A still larger cell might move (−1/−2) by up to as much again, either way.", "The level (0/−1) isn't settled, since if the localised hole comes out too deep, it comes out too near the valence band. The crossing (0/−2) doesn't depend on that, and lies 0.49 eV above the valence-band top. At the level (−1/−2) the hole is localised on a single Cu (one with 4 As neighbours). Its energy is taken from the orbital that it empties, in the distorted cell with that orbital filled, since r²SCAN would spread it out, and moves with the valence-band top from r²SCAN to HSE06. At a charge of 0 the hole has a wide orbital made of the band's own states, so that hole's energy is counted from the valence-band top, and moves with it from r²SCAN to HSE06.", "At a charge of −2, it has 4 As at 2.36 Å, where Ga had 4 As at 2.46 Å. At a charge of 0, with two unpaired electrons and 55% of the atoms' spin on one Cu and two As, it has 4 As at 2.36 to 2.43 Å, where Ga had 4 As at 2.46 Å. At a charge of −1 the defect has the localised hole. 48% of its orbital is on one Cu, with 16% in all on two As nearby. The Cu's 4 bonds to As, of 2.36 Å, lengthen by 0.03 Å.", "These energies put the crystal 3 meV per atom above its competing phases of other formulas, which is within the functional's error, so it is taken as level with them, which narrows the chemical potentials' range or fixes them.", "The following capture's numbers are only for information, and aren't settled, since the carrier is loosely trapped, and in an earlier test in GaN such a one's emission came out 0.8 eV too low, or 23% of its gap. At a charge of −1 the defect can capture an electron from the conduction-band bottom, which frees 0.79 eV. The atoms then move, by 2.3 amu^½ Å in mass-weighted distance, and give 0.15 eV to phonons, so the emission peaks at 0.65 eV. Of that relaxation, 0.04 eV is the correction for the cell's size, mostly for the ions' polarisation beyond it. The motion and its forces are only those within the cell. By the forces that set off that motion, the phonons' mean energy is 24 meV, and so the Huang–Rhys factor is 6.2. That makes the band 0.14 eV wide at half its height in the cold, and 0.21 eV at 300 K. The two states' parabolas cross 0.72 eV up, which is the classical barrier to capture without light. Any error in HSE06's gap passes into these energies.", "Where Cu has a partly filled d or f shell, its levels are less sure, since r²SCAN misplaces such a shell. The spin isn't settled, since in the first supercell, with no unpaired electrons the charge of 0 lies only about 0.07 eV higher than with two.", "These numbers aren't settled, and are only for information. With the Fermi level at the valence-band top, the formation energy came out at 2.29 eV at a charge of +2. Counted from the valence-band top, the runs put the level (0/−1) at 0.10 eV.", "With the Fermi level at the valence-band top, the formation energy is 4.94 eV at a charge of +4, 3.31 eV at +3 and 1.59 eV at +1. By these runs those charges are never stable, and in a larger cell the defect may not keep them.", "With the Fermi level less than 0.44 eV below the conduction-band bottom its energy is below zero, so it would form until it had pushed the Fermi level back.", "In GaN, two holes that spread as far over their neighbours as this one still came out about 0.2 eV too deep, or 6% of its gap, in the larger supercell.", "The chemical potentials rest on energies at 0 K in r²SCAN, by our DFT code, of the elements, the host and any competing phases, each relaxed within its symmetry and searched for lower magnetic states in small cells. Those phases were picked from lists of known and predicted crystals by earlier calculations and learned potentials' estimates, so one may have been missed. Unmeasured cells that seem to be only the host with a little of the guest weren't counted.", "The potentials depend on a compound of which our lists have no measured structure. If it isn't really so stable, the defect would usually cost less."], "on HSE06": ["Our DFT code then relaxed the perfect cell and ten of the defect's structures in HSE06, on the same lattice. The perfect cell's atoms hardly moved. The valence-band top and the gap of 1.67 eV are HSE06's by our DFT code for the crystal's own cell, whose atoms were relaxed likewise, but on a k-mesh and with its symmetry kept. That hardly changed the gap.", "A carrier that is widely spread in r²SCAN isn't shown to be localised in the hybrid. In so small a cell such a hole's exchange with itself and the size correction tend to make its level too deep, and it may really be shallow.", "At each structure's end our DFT code searched for a lower electronic state, with the net spin free. The atoms were held in that search, so it can miss a state that is lower only once they have moved. For the states that count it found none more than 0.03 eV lower.", "With r²SCAN, VASP also relaxed the states that are stable or nearly so in a larger supercell, of 96 atoms whose images lie 13.9 Å apart, and corrected them likewise. That changed their energies by −0.46 eV at +1, −0.31 eV at 0, −0.14 eV at −1 and −0.02 eV at −2. In that cell they and the perfect crystal were last relaxed with four k-points in place of one, which by itself changed their energies by up to 0.05 eV, except that a state with a trapped or a widely spread carrier kept one, and takes that change from a state without it. HSE06 wasn't run in that cell, and its energies at those charges are given the same changes. A still larger cell might move a level by up to as much again, either way. Any other charge takes the change of the nearest one that was repeated without a trapped carrier. Where its own hole is spread and not trapped, that state takes the change of the one without it.", "As the Fermi level rises through the gap, the defect's charge goes from 0 to −1, then −2. (0/−1) lies 0.28 eV above the valence-band top and 1.39 eV below the conduction-band bottom. (−1/−2) lies 0.72 eV above the valence-band top and 0.95 eV below the conduction-band bottom. No positive state was found to be stable in the gap (though the crossing (+1/0) lies only 0.17 eV inside the valence band).", "Counting from the valence-band top, the study from r²SCAN's energies, in the same gap, has (0/−1) unsettled at 0.09 eV; (−1/−2) at 0.88 eV. That study's energy at a charge of −1 isn't plain r²SCAN's, whose self-interaction tends to spread a carrier. The trapped hole's energy is taken from its orbital, as calculated in the same structure without that carrier.", "At a charge of −2, it has 4 As at 2.38 Å, where Ga had 4 As at 2.46 Å. At a charge of −1, with one unpaired electron and 30% of the atoms' spin on one Cu, it has 4 As at 2.39 Å, where Ga had 4 As at 2.46 Å. At a charge of 0, with two unpaired electrons and 58% of the atoms' spin on one Cu and three As, it has 4 As at 2.36 to 2.45 Å, where Ga had 4 As at 2.46 Å.", "The defect's own relaxation in HSE06 gained 0.02 eV at +4, 0.02 eV at +3, 0.02 eV at +2, 0.01 eV at +1, 0.01 eV at 0, 0.01 eV at −1 and 0.01 eV at −2. With self-interaction taken out, the study in r²SCAN traps a hole 0.88 eV from the valence-band top, at a charge of −1. Methods can differ by half an eV or more on such a carrier, even on one structure.", "At a charge of −1 the defect can capture an electron from the conduction-band bottom, which frees 0.95 eV. The atoms then move, by 2.6 amu^½ Å in mass-weighted distance, and give 0.17 eV to phonons, so the emission peaks at 0.79 eV. Of that relaxation, 0.04 eV is the correction for the cell's size, mostly for the ions' polarisation beyond it. The motion and its forces are only those within the cell. By the forces that set off that motion, the phonons' mean energy is 24 meV, and so the Huang–Rhys factor is 6.9. That makes the band 0.15 eV wide at half its height in the cold, and 0.23 eV at 300 K. The two states' parabolas cross 0.93 eV up, which is the classical barrier to capture without light. Any error in HSE06's gap passes into these energies. Stiff modes rule the phonons' mean energy, so the Huang–Rhys factor is a lower bound. This isn't the light of a transition within Cu's own d or f shells, which wasn't calculated. This hybrid's light, as it's calculated here, wasn't checked against measurement. This capture's relaxation rests on one k-point in the first supercell, and has no usable check on more. ", "Where Cu has a partly filled d or f shell, its levels are less sure, since its starting structures and spins come from semilocal functionals, and a hybrid too can misplace such a shell.", "The search can miss holes that are trapped on separate anions, and the hybrid was given a further start for them only where its notes say so, on one choice of atoms. So a state with several holes may lie lower than any here, by some tenths of an eV or more, which would move or add levels on the valence band's side."], "on DD-RSH-CAM": ["Our DFT code then relaxed the perfect cell and ten of the defect's structures in DD-RSH-CAM, on the same lattice. The perfect cell's atoms moved by up to 0.01 Å, which gained 0.01 eV, and the defect's structures were given the same moves beforehand. The valence-band top and the gap of 1.89 eV are DD-RSH-CAM's by our DFT code for the crystal's own cell, whose atoms were relaxed likewise, but on a k-mesh and with its symmetry kept. That widened the gap by 0.01 eV. DD-RSH-CAM's share of exact exchange falls from 100% at short range to 9% at long range, which is the inverse of the crystal's electronic permittivity, and is half way between at 0.4 Å.", "A carrier is widely spread in the hybrid. In so small a cell such a hole's exchange with itself and the size correction tend to make its level too deep, and it may really be shallow.", "At each structure's end our DFT code searched for a lower electronic state, with the net spin free. The atoms were held in that search, so it can miss a state that is lower only once they have moved. For the states that count it found none more than 0.03 eV lower.", "With r²SCAN, VASP also relaxed the states that are stable or nearly so in a larger supercell, of 96 atoms whose images lie 13.9 Å apart, and corrected them likewise. That changed their energies by −0.46 eV at +1, −0.31 eV at 0, −0.14 eV at −1 and −0.02 eV at −2. In that cell they and the perfect crystal were last relaxed with four k-points in place of one, which by itself changed their energies by up to 0.05 eV, except that a state with a trapped or a widely spread carrier kept one, and takes that change from a state without it. DD-RSH-CAM wasn't run in that cell, and its energies at those charges are given the same changes. A still larger cell might move a level by up to as much again, either way. Any other charge takes the change of the nearest one that was repeated without a trapped carrier. Where its own hole is spread and not trapped, that state takes the change of the one without it.", "As the Fermi level rises through the gap, the defect's charge goes from 0 to −1, then −2. (0/−1) lies 0.04 eV above the valence-band top and 1.85 eV below the conduction-band bottom. (−1/−2) lies 1.13 eV above the valence-band top and 0.76 eV below the conduction-band bottom. No positive state was found to be stable in the gap (though the crossing (+1/0) lies only 0.22 eV inside the valence band).", "Counting from the valence-band top, the study from r²SCAN's energies, in HSE06's gap of 1.7 eV, has (0/−1) unsettled at 0.09 eV; (−1/−2) at 0.88 eV. That puts (−1/−2) 0.79 eV below HSE06's conduction-band bottom. That study's energy at a charge of −1 isn't plain r²SCAN's, whose self-interaction tends to spread a carrier. The trapped hole's energy is taken from its orbital, as calculated in the same structure without that carrier.", "At a charge of −2, it has 4 As at 2.39 Å, where Ga had 4 As at 2.46 Å. At a charge of −1, with one unpaired electron and 83% of the atoms' spin on one Cu, it has 4 As at 2.44 Å, where Ga had 4 As at 2.46 Å. At a charge of 0, with two unpaired electrons and 43% of the atoms' spin on one Cu, it has 4 As at 2.40 to 2.52 Å, where Ga had 4 As at 2.46 Å.", "The defect's own relaxation in DD-RSH-CAM gained 0.05 eV at +4, 0.04 eV at +3, 0.03 eV at +2, 0.03 eV at +1, 0.13 eV at 0, 0.08 eV at −1 and 0.02 eV at −2. At a charge of 0 a carrier has a wide orbital, which in so small a cell gains up to 0.17 eV too much by exchange with itself, so it may be bound that much less. With self-interaction taken out, the study in r²SCAN traps a hole 0.88 eV from the valence-band top, at a charge of −1. Methods can differ by half an eV or more on such a carrier, even on one structure.", "At a charge of −1 the defect can capture an electron from the conduction-band bottom, which frees 0.76 eV. The atoms then move, by 2.3 amu^½ Å in mass-weighted distance, and give 0.17 eV to phonons, so the emission peaks at 0.60 eV. Of that relaxation, 0.05 eV is the correction for the cell's size, mostly for the ions' polarisation beyond it. The motion and its forces are only those within the cell. By the forces that set off that motion, the phonons' mean energy is 24 meV, and so the Huang–Rhys factor is 7.0. That makes the band 0.15 eV wide at half its height in the cold, and 0.22 eV at 300 K. The two states' parabolas cross 0.54 eV up, which is the classical barrier to capture without light. Any error in DD-RSH-CAM's gap passes into these energies. Stiff modes rule the phonons' mean energy, so the Huang–Rhys factor is a lower bound. This isn't the light of a transition within Cu's own d or f shells, which wasn't calculated. This hybrid's light, as it's calculated here, wasn't checked against measurement. This capture's relaxation rests on one k-point in the first supercell, and has no usable check on more. ", "Where Cu has a partly filled d or f shell, its levels are less sure, since its starting structures and spins come from semilocal functionals, and a hybrid too can misplace such a shell."]}, "run_times": ["HSE06 single point, with a search for lower states, in our DFT code, 2 runs (48 atoms): 184 to 404 s each on 8 vCPUs (AMD EPYC, Intel Xeon).", "HSE06 relaxation, with a search for lower states, in our DFT code, 11 runs (48 atoms): 74 to 1,808 s each on 8 vCPUs (AMD EPYC, Intel Xeon).", "HSE06 band edges of the host in our DFT code, 2 runs (8 atoms): 12 s each on 16 vCPUs (AMD EPYC).", "HSE06 relaxation of the host's own cell in our DFT code (8 atoms): 14 s on 8 vCPUs (AMD EPYC).", "DD-RSH-CAM single point, with a search for lower states, in our DFT code, 2 runs (48 atoms): 130 to 190 s each on 8 vCPUs (AMD EPYC, Intel Xeon).", "DD-RSH-CAM relaxation, with a search for lower states, in our DFT code, 11 runs (48 atoms): 203 to 3,809 s each on 8 vCPUs (AMD EPYC, Intel Xeon).", "DD-RSH-CAM band edges of the host in our DFT code, 2 runs (8 atoms): 10 to 16 s each on 16 vCPUs (AMD EPYC, Intel Xeon).", "DD-RSH-CAM relaxation of the host's own cell in our DFT code (8 atoms): 29 s on 8 vCPUs (Intel Xeon).", "HSE06 single point of a reference in our DFT code, 2 runs (1 to 4 atoms): 14 to 24 s each on 8 vCPUs (AMD EPYC).", "r²SCAN single point, with a search for lower states, in our DFT code, 4 runs (48 atoms): 38 to 131 s each on 8 vCPUs (AMD EPYC, Intel Xeon).", "r²SCAN single point of a reference in our DFT code, 2 runs (1 to 4 atoms): 4 s each on 8 vCPUs (AMD EPYC)."]}